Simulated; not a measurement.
{"formula": "Cu2Cr3TaS8", "space_group": "Pmma", "property": "altermagnetism and spin splitting", "method": {"name": "r²SCAN", "program": "dft", "known_error": "Its classing of a given order agreed with a second analysis for all 137 antiferromagnets in our tests, so it is as sure as the calculated order and structure."}, "notes": ["The values leave out spin–orbit coupling.", "The remaining notes are on the crystal's structure and ground state.", "Without a U, r²SCAN can turn an insulating sulfide or selenide with moments into a metal, as r²SCAN did GaV₄S₈ in our tests, though most such metals had no gap in HSE06 either.", "r²SCAN can give a metal moments that are too large, or that the real one lacks, and can choose the wrong order."], "caution": "The crystal's structure or ground state is in some doubt; see the notes after the results.", "values": {"is_altermagnet": false, "largest_spin_moment_within_a_sphere_μB": 2.75, "best_other_order_less_best_altermagnet_meV_per_magnetic_atom": -15}, "structure": {"cell": {"a": 6.975, "b": 7.099, "c": 9.898}, "sites": [["Cu", "2e", 0.25, 0, 0.3621], ["Cu", "2f", 0.25, 0.5, 0.1125], ["Cr", "2a", 0, 0, 0], ["Cr", "4k", 0.25, 0.2487, 0.7502], ["Ta", "2d", 0, 0.5, 0.5], ["S", "4i", 0.0203, 0, 0.7582], ["S", "4j", 0.0106, 0.5, 0.7462], ["S", "4k", 0.25, 0.2326, 0.9898], ["S", "4k", 0.25, 0.2543, 0.5013]], "relaxed_in": "r²SCAN", "starting_structure": "a calculated one from the Materials Project"}, "ground_state": {"method": "r²SCAN", "program": "dft", "energy_above_hull_meV_per_atom": 14, "magnetic_order": "antiferromagnetic"}, "notes_on_the_results": {"notes": ["In the calculated order, spins are parallel out to 3.57 Å, and opposed in half of the Cr2–Cr2 pairs at 6.05 Å and in none of the Cr1–Cr2 pairs at 6.13 Å. An element's sites are numbered as they come in the structure. The real crystal's pattern can be another.", "It isn't an altermagnet, since a translation takes one spin's atoms to the other's, which makes the two spins' bands the same at every k-point. Of the orders that were searched, the best altermagnet lies 15 meV per Cr higher. That compares the best order of each sort on the structure and k-points of the search's rougher runs, and so leaves out what each gains by relaxing.", "The remaining notes are on the crystal's structure and ground state.", "The crystal's relaxation began in space group P222_1 with 28 atoms in the primitive cell, and ended within 0.03 Å of the higher symmetry of space group Pmma.", "The crystal lies 14 meV per atom above another structure of this formula, one from the Materials Project in space group Pmna."]}}